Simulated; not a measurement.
{"formula": "Pd2AsSe3", "space_group": "C2/m", "property": "electric field gradients and quadrupole couplings", "method": {"name": "r²SCAN", "program": "dft", "known_error": "In our tests on 74 crystals, 83 quadrupole couplings of various elements lay typically 10% from the measured ones, and within 25% four times in five, though small ones can be far off."}, "notes": ["The gradients are for atoms at rest. Vzz is the tensor's principal value of largest size. A coupling is the size of eQVzz/h, for the isotope's tabulated quadrupole moment Q (Stone, IAEA, INDC(NDS)-0833, 2021). A site's number counts its element's sites in the structure's order."], "caution": "Some of these results are doubtful; see the notes after them.", "values": {"sites": {"Pd1": {"Vzz_1e21_V_per_m2": null}, "Pd2": {"Vzz_1e21_V_per_m2": null}, "Pd3": {"Vzz_1e21_V_per_m2": null}, "As": {"Vzz_1e21_V_per_m2": -19.3, "asymmetry": 0.07, "Vzz_axis": "at 21° to its shortest bond (to Pd)", "isotope": "75As", "quadrupole_coupling_size_MHz": 145, "highest_NQR_line_MHz": 72.8}, "Se1": {"Vzz_1e21_V_per_m2": -6.51, "asymmetry": 0.53}, "Se2": {"Vzz_1e21_V_per_m2": -11.5, "asymmetry": 0.94}}}, "structure": {"cell": {"a": 13.446, "b": 7.501, "c": 4.729, "beta": 92.72}, "sites": [["Pd", "2a", 0, 0, 0], ["Pd", "2b", 0, 0.5, 0], ["Pd", "4e", 0.25, 0.25, 0], ["As", "4i", 0.148, 0, 0.6869], ["Se", "4i", 0.3404, 0, 0.2431], ["Se", "8j", 0.097, 0.231, 0.2759]], "relaxed_in": "r²SCAN", "starting_structure": "a calculated one from the Alexandria database"}, "ground_state": {"method": "r²SCAN", "program": "dft", "energy_above_hull_meV_per_atom": 99, "magnetic_order": "none"}, "notes_on_the_results": {"notes": ["In 10²¹ V/m², Vzz comes out as −4.24 (asymmetry 0.15) at Pd1, −0.54 (asymmetry 0.57) at Pd2 and +3.18 (asymmetry 0.66) at Pd3. That isn't given as a value, since it's what is left of large parts that cancel, on which our codes have disagreed.", "By Löwdin's projections, As's p orbital along the axis of Vzz holds 1.25 electrons, and the two across it 0.97 each on average. These counts move charge from anions to cations, so they compare only between sites with like neighbours, and to about 0.03 electron. In our tests such counts followed large changes of a gradient, but not always those of about 10%.", "At Se1 and Se2, a coarser mesh of k-points may change the gradient by up to a quarter, or by 0.04 × 10²¹ V/m² where it is small.", "Where the asymmetry is near 1, Vzz's sign and axis say little."]}, "run_times": {"this_property": ["r²SCAN single point with electric field gradients, 2 runs (12 atoms): 24 s (384 k-points) and 37 s (840 k-points) on 16 vCPUs (Intel Xeon).", "r²SCAN single point (12 atoms, 384 k-points): 29 s on 16 vCPUs (Intel Xeon).", "Together these used 24 vCPU-minutes."]}}